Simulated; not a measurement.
{"formula": "MgZn2O3", "space_group": "Imm2", "property": "Seebeck coefficient against doping and temperature", "of": {"carriers": "holes"}, "method": {"name": "Boltzmann equation at a constant relaxation time, on HSE06's bands with spin–orbit coupling, as our own script fitted them to its levels and r²SCAN's", "program": "The DFT code and BoltzTraP2 26.3.1"}, "notes": ["BoltzTraP2 interpolated the bands from 348 k-points that symmetry leaves distinct, and misses further points near the edges by about 1 meV.", "Each mass is that of one parabolic band with as many holes and the same conductivity or Seebeck coefficient.", "The values without an axis are for grains of all orientations side by side.", "While one sign of carrier conducts, the coefficient depends on how the relaxation time changes with energy, and not on its length. The second set of values has scattering in proportion to the density of states, which in doped crystals missed measurements by more, nearly always falling short, and sometimes had the wrong sign.", "Doping only moves the Fermi level in the static crystal's bands, which is crude at 10²¹ per cm³. Phonon drag and polarons are left out, and whether the crystal can be so doped or so heated isn't calculated.", "The remaining notes are on the crystal's structure and ground state.", "The gap of an oxide of Zn, Cd, In or tetravalent Sn in r²SCAN is often half the real one."], "caution": "Some of these results are doubtful; see the notes after them.", "structure": {"cell": {"a": 3.231, "b": 9.662, "c": 4.536}, "sites": [["Mg", "2a", 0, 0, 0], ["Zn", "4d", 0, 0.3333, 0.9961], ["O", "2b", 0, 0.5, 0.7443], ["O", "4d", 0, 0.1656, 0.7481]], "relaxed_in": "r²SCAN", "starting_structure": "a calculated one from the Alexandria database"}, "values": {"net_doping_per_cm3": [1e+18, 1e+19, 1e+20, 1e+21], "seebeck_coefficient_microvolt_per_K": {"300 K": [619, 422, 237, 110], "600 K": [752, 554, 359, 186], "900 K": [820, 622, 425, 237]}, "seebeck_coefficient_with_scattering_by_density_of_states_microvolt_per_K": {"300 K": [534, 337, 153, 48], "600 K": [655, 457, 264, 110], "900 K": [731, 533, 337, 162]}, "seebeck_coefficient_by_axis_microvolt_per_K": {"a": {"300 K": [607, 410, 223, 92], "600 K": [728, 530, 336, 165], "900 K": [798, 600, 403, 218]}, "b": {"300 K": [699, 503, 322, 183], "600 K": [844, 646, 448, 251], "900 K": [885, 687, 489, 289]}, "c": {"300 K": [646, 449, 263, 127], "600 K": [774, 576, 380, 199], "900 K": [830, 632, 434, 242]}}, "conductivity_over_relaxation_time_1e18_per_ohm_m_s": {"300 K": [0.019, 0.19, 1.8, 14], "600 K": [0.015, 0.15, 1.5, 14], "900 K": [0.013, 0.13, 1.3, 13]}, "conductivity_over_relaxation_time_by_axis_1e18_per_ohm_m_s": {"a": {"300 K": [0.043, 0.43, 4.0, 27], "600 K": [0.029, 0.29, 2.9, 24], "900 K": [0.023, 0.23, 2.3, 21]}, "b": {"300 K": [0.0028, 0.028, 0.29, 4.4], "600 K": [0.0048, 0.048, 0.49, 5.9], "900 K": [0.0062, 0.063, 0.63, 6.8]}, "c": {"300 K": [0.011, 0.11, 1.1, 11], "600 K": [0.011, 0.11, 1.1, 11], "900 K": [0.011, 0.11, 1.1, 11]}}, "fermi_level_below_the_valence_band_top_eV": {"300 K": [-0.12, -0.06, 0.01, 0.1], "600 K": [-0.31, -0.19, -0.07, 0.07], "900 K": [-0.53, -0.35, -0.17, 0.03]}, "conductivity_mass_in_electron_masses": {"300 K": [1.5, 1.5, 1.6, 2.0], "600 K": [1.9, 1.9, 1.9, 2.1], "900 K": [2.1, 2.1, 2.1, 2.2]}, "seebeck_mass_in_electron_masses": {"300 K": [2.6, 2.7, 2.8, 4.1], "600 K": [3.7, 3.7, 3.8, 4.3], "900 K": [4.2, 4.2, 4.2, 4.4]}, "highest_power_factor_over_relaxation_time_1e10_W_per_m_K2_s": {"300 K": 18, "600 K": 48, "900 K": 72}, "doping_at_that_power_factor_per_cm3": {"300 K": 1e+21, "600 K": 1e+21, "900 K": 1e+21}, "seebeck_coefficient_at_that_power_factor_microvolt_per_K": {"300 K": 110, "600 K": 186, "900 K": 237}, "gap_of_these_bands_eV": 3.21}, "ground_state": {"method": "r²SCAN", "program": "dft", "energy_above_hull_meV_per_atom": 47, "magnetic_order": "none"}, "notes_on_the_results": {"notes": ["The bands are r²SCAN's, corrected by a fit to HSE06's own levels at 69 k-points. Near the edges the fit misses a point that is left out of it by about 2 meV, on average.", "The bands have a gap of 3.21 eV, against a gap of 1.98 eV in r²SCAN with spin–orbit coupling.", "Within 0.3 eV of their top, the valence bands have maxima at Γ (one valley), at Γ (one valley, 0.09 eV lower) and at Γ (one valley, 0.11 eV lower).", "The highest power factor is sought among the dopings of 10¹⁷ to 10²¹ per cm³ that give the coefficient the carriers' own sign, and leave the Fermi level within 0.5 eV of the gap. At 300, 600 and 900 K it is still rising at one of those limits."], "on_the_method": {"known_error": "In our only tests with gaps over 1 eV in r²SCAN, on three oxides and TiCoSb, whose gaps reach 2.2 eV, it fell short of all 14 measured coefficients, typically by a third."}}, "run_times": {"this_property": ["r²SCAN+SOC single point with band energies, 3 runs (6 atoms, 128 k-points): from 10 s (bands at 81 k-points) to 15 s (bands at 176 k-points) on 16 vCPUs (AMD EPYC), summing to 36 s.", "r²SCAN+SOC single point with band energies, 2 runs (6 atoms, 128 k-points, bands at 21 k-points): 13 to 14 s each on 4 vCPUs (AMD EPYC).", "Gaussian-process model of a hybrid's correction to the bands, 3 runs: 2 to 3 s each on 4 vCPUs (Intel Xeon), summing to 7 s.", "HSE06+SOC single point with band energies, 2 runs (6 atoms, 72 k-points, light settings): 49 s (bands at 20 k-points) and 59 s (bands at 28 k-points) on 16 vCPUs (AMD EPYC).", "BoltzTraP2, band interpolation and Boltzmann transport (6 atoms, 12 bands, 348 irreducible k-points): 11 s on 4 vCPUs (Intel Xeon).", "BoltzTraP2, band interpolation and search for valleys (6 atoms, 12 bands, 348 irreducible k-points): 7 s on 4 vCPUs (Intel Xeon).", "Together these used 42 vCPU-minutes."]}}